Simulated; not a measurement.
{"formula": "CaAs2O6", "space_group": "P6_3/mcm", "property": "elastic stiffness", "method": {"name": "r²SCAN, from the stresses under strains of about 1% with the atoms relaxed, at 0 K", "program": "dft", "known_error": "In our tests of r²SCAN on semiconductors and insulators without moments, the bulk modulus was typically 6% from the measured one (167 crystals), and the shear modulus 4%, mostly too high (57)."}, "notes": ["The constants are the independent ones, in Voigt's notation, with x along a and y in the plane of a and b.", "The first three moduli are a polycrystal's, as Hill's means of Reuss's and Voigt's bounds, and they give the sound speeds and the Debye temperature. The hydrostatic bulk modulus is a single crystal's, in the limit of zero pressure. The minimum conductivity is Cahill's estimate of what vibrations alone would carry in the same solid fully disordered, at high temperature, and isn't the crystal's.", "An elastically stable crystal can still have unstable vibrations.", "The remaining notes are on the crystal's structure and ground state.", "The gap in r²SCAN is typically 20 to 30% too narrow, by our tests."], "values": {"bulk_modulus_GPa": 133, "shear_modulus_GPa": 64.7, "young_modulus_GPa": 167, "poisson_ratio": 0.29, "elastically_stable": true, "elastic_constants_GPa": {"C11": 316, "C12": 133, "C13": 52.1, "C33": 176, "C44": 37.8}, "density_g_per_cm3": 4.57, "hydrostatic_bulk_modulus_GPa": 124, "bulk_modulus_bounds_GPa": [124, 142], "shear_modulus_bounds_GPa": [57.8, 71.5], "universal_anisotropy_index": 1.3, "bulk_over_shear_modulus": 2.06, "young_moduli_along_x_y_z_GPa": [255, 255, 164], "linear_compressibilities_along_x_y_z_per_TPa": [1.69, 1.69, 4.68], "longitudinal_sound_speed_km_per_s": 6.93, "transverse_sound_speed_km_per_s": 3.76, "mean_sound_speed_km_per_s": 4.2, "debye_temperature_K": 553, "minimum_lattice_thermal_conductivity_W_per_m_K": 1.6}, "structure": {"cell": {"a": 4.831, "c": 10.293}, "sites": [["Ca", "2a", 0, 0, 0.25], ["As", "4d", "1/3", "2/3", 0], ["O", "12k", 0.3762, 0, 0.1]], "relaxed_in": "r²SCAN", "starting_structure": "a guess, made by putting other elements into another crystal's structure, and relaxing or resizing it with learned potentials"}, "ground_state": {"method": "r²SCAN", "program": "dft", "energy_above_hull_meV_per_atom": 6, "magnetic_order": "none"}, "notes_on_the_results": {"notes": ["The remaining notes are on the crystal's structure and ground state.", "The crystal lies 6 meV per atom above another structure of this formula, one from the Materials Project in space group P-31m."]}, "run_times": {"this_property": ["r²SCAN relaxation in a fixed cell for the elastic constants, 3 runs (18 atoms, 108 k-points): from 10 s (1 step) to 19 s (4 steps) on 4 vCPUs (AMD EPYC), summing to 45 s.", "r²SCAN relaxation in a fixed cell for the elastic constants, 2 runs (18 atoms, 108 k-points, 4 steps): 13 to 17 s each on 16 vCPUs (AMD EPYC).", "Together these used 11 vCPU-minutes."]}}